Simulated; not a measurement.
{"formula": "TlPuS2", "space_group": "R-3m", "property": "band gap", "method": {"name": "HSE06, without phonons or spin–orbit coupling", "program": "dft", "known_error": "We have no test on such magnets, and in our tests on four magnetic dioxides of actinides HSE06 missed the measured gap by 0.3 eV on average."}, "notes": ["Whether the gap is direct is judged in the zone of the magnetic cell, which is twice as large as the crystal's primitive cell and folds its bands.", "Spin–orbit coupling, which is left out, splits a partly filled f shell, and may change this gap markedly.", "The remaining notes are on the crystal's structure and ground state.", "A partly filled 5f shell has several states in r²SCAN, and a calculation can end in one that is up to 0.1 eV per atom above the lowest, with another gap and another ranking of the magnetic orders.", "r²SCAN puts the filled 5f levels of plutonium too high and the empty ones too low, so the real gap may be much wider than r²SCAN's.", "r²SCAN+rVV10 can choose the wrong magnetic order, or give one to a crystal that really has none."], "caution": "Some of these results are doubtful; see the notes after them.", "values": {"band_gap_eV": 1.99, "gap_type": "indirect", "least_direct_gap_eV": 2.63, "band_gap_with_spin_orbit_eV": null}, "structure": {"cell": {"a": 4.114, "c": 22.06}, "sites": [["Tl", "3a", 0, 0, 0], ["Pu", "3b", 0, 0, 0.5], ["S", "6c", 0, 0, 0.2339]], "relaxed_in": "r²SCAN+rVV10", "starting_structure": "a calculated one from the Alexandria database"}, "ground_state": {"method": "r²SCAN+rVV10", "program": "dft", "energy_above_hull_meV_per_atom": 0, "band_gap_eV": 0.35, "band_gap_with_spin_orbit_eV": 0.38, "magnetic_order": "antiferromagnetic", "kind_of_order_is_decided_in_this_method": false}, "notes_on_the_results": {"notes": ["HSE06's state is the lower of two that were found with the d or f orbitals filled differently, by 1 meV per atom.", "HSE06 with spin–orbit coupling isn't set up here for magnets. The change that the coupling makes in r²SCAN+rVV10 would leave a gap of 2.02 eV, but what it does to this partly filled shell there needn't hold in HSE06.", "The remaining notes are on the crystal's structure and ground state.", "The ground state's moments on plutonium are the spins alone, without the orbital moments that spin–orbit coupling brings. The real moments on plutonium, and their order, may be quite different, or they may vanish.", "The magnetic order is undecided, since the lowest states are too close to rank with confidence.", "A distortion to a lower symmetry strains the crystal by up to 0.8%, which is averaged out in the structure that is given."]}, "run_times": {"this_property": ["HSE06 single point with band energies, 2 runs (8 atoms, 36 k-points, bands at 8 k-points, spin-polarised): 20 to 52 min each on 16 vCPUs.", "PBEsol+U single point, 2 runs (8 atoms, 12 k-points, spin-polarised): 6 to 9 s each on 4 vCPUs.", "PBEsol+U search for the lowest filling of the orbitals (8 atoms, 12 k-points, spin-polarised, light settings): 82 s on 4 vCPUs (Intel Xeon).", "Together these used 19 vCPU-hours."]}}